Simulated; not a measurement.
{"formula": "Ba3GaSn2O9", "space_group": "P-3m1", "property": "plasma frequency and Fermi velocity", "method": {"name": "r²SCAN", "program": "The DFT code and BoltzTraP2 26.3.1", "known_error": "In our tests on 28 metals, its plasma frequencies missed the measured ones by 13% in the median and were mostly too high, most of all in the magnets Fe and FeSn, at 1.7 and 2.6 times the measured."}, "notes": ["BoltzTraP2 interpolated the bands from 306 irreducible k-points. The sums over the Fermi surface are at 300 K, without spin–orbit coupling. The plasma frequency is Drude's, unscreened. All electrons are taken to have one mean free path λ, which isn't calculated. Correlations that make electrons heavier are left out.", "These are the figures of the magnetic order that is given, and can change much with that order.", "The remaining notes are on the crystal's structure and ground state.", "r²SCAN can give a metal moments that are too large, or that the real one lacks, and can choose the wrong order."], "caution": "The crystal's structure or ground state is in some doubt; see the notes after the results.", "values": {"plasma_frequency_eV": 1.28, "rms_fermi_velocity_1e5_m_per_s": 1.49, "resistivity_times_mean_free_path_1e-16_ohm_m2": 48.8, "lowest_plasma_frequency_eV": 1.08, "highest_plasma_frequency_eV": 1.37, "resistivity_times_mean_free_path_along_best_axis_1e-16_ohm_m2": 43.1, "resistivity_times_mean_free_path_along_worst_axis_1e-16_ohm_m2": 66.4, "spin_polarisation_of_current_percent": -100}, "structure": {"cell": {"a": 5.784, "c": 7.102}, "sites": [["Ba", "1a", 0, 0, 0], ["Ba", "2d", "1/3", "2/3", 0.3375], ["Ga", "1b", 0, 0, 0.5], ["Sn", "2d", "1/3", "2/3", 0.8294], ["O", "3e", 0.5, 0, 0], ["O", "6i", 0.1639, 0.8361, 0.6633]], "relaxed_in": "r²SCAN", "starting_structure": "a calculated one from the Alexandria database"}, "ground_state": {"method": "r²SCAN", "program": "dft", "energy_above_hull_meV_per_atom": 78, "magnetic_order": "ferromagnetic", "kind_of_order_is_decided_in_this_method": false}, "notes_on_the_results": {"notes": ["The plasma frequency is 1.37 eV in the ab plane and 1.08 along c, with a root mean square of 1.28.", "The resistivity times λ is 43.1 × 10⁻¹⁶ Ω m² in the ab plane and 66.4 along c, with a harmonic mean of 48.8.", "The mean plasma frequency is 0.06 eV for the majority spin and 1.28 eV for the minority spin, which add in squares. In these sums the two spins have 0.00 and 0.38 states per eV and atom. With one relaxation time, the current's spin polarisation is 100%, in favour of the minority spin.", "The remaining notes are on the crystal's structure and ground state.", "The magnetic order is undecided, since a rougher run with opposed spins, which are slight within the atomic spheres, ended near or below parallel spins and wasn't followed up.", "The ground state's Fermi level lies about 0.2 eV below a gap of about 1.9 eV, with 1 hole between them for every 15 atoms. The crystal's carriers and moments are those of holes in its anions' p bands. A functional without exact exchange spreads such holes too far, and so can a hybrid on the same symmetric structure. A real crystal would probably trap them, on single anions or in bonds between two, and not be a magnetic metal."]}, "run_times": {"this_property": ["r²SCAN single point with band energies, 5 runs (15 atoms, 525 k-points, spin-polarised): from 24 s (bands at 55 k-points) to 50 s (bands at 306 k-points) on 16 vCPUs (AMD EPYC), summing to 3.2 min.", "BoltzTraP2, band interpolation and Boltzmann transport, 3 runs (15 atoms, 16 bands): from 6 s (55 irreducible k-points) to 6 s (306 irreducible k-points) on 4 vCPUs (AMD EPYC), summing to 18 s.", "Together these used 52 vCPU-minutes."]}}